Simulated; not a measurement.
{"formula": "Li3CuNi2O6", "space_group": "C2/m", "property": "effective masses", "method": {"name": "r²SCAN+U without spin–orbit coupling or phonons, as the bare bands' conductivity masses, averaged over each edge's carriers at 300 K", "program": "The DFT code and BoltzTraP2 26.3.1", "known_error": "We have no test on magnets, whose masses depend strongly on the functional and the U."}, "notes": ["A carrier's mass is the harmonic mean over directions.", "The distance to the next band is the least at one k-point, among the states within 0.1 eV of the edge.", "The moments are held in their order, which a real crystal may have lost at 300 K. Another order, even of nearly the same energy, can halve or double a heavy mass.", "Values are capped at 50 mₑ. A heavier mass is only rough, and the interpolation's noise can make it far too light.", "These masses can depend strongly on the U, and with the same U two codes differed by a quarter in one of our tests. Real carriers in such a crystal may hop as small polarons, which are left out.", "The remaining notes are on the crystal's structure and ground state.", "r²SCAN binds monovalent Cu in oxides too weakly against divalent Cu and the metal, by about 0.1 eV for each Cu atom in our test against measurement. So it makes Cu₂O unstable against CuO and Cu, though the real one is stable.", "r²SCAN+U can choose the wrong magnetic order, or give one to a crystal that really has none."], "caution": "Some of these results are doubtful; see the notes after them.", "structure": {"cell": {"a": 12.943, "b": 2.805, "c": 5.722, "beta": 102.94}, "sites": [["Li", "2a", 0, 0, 0], ["Li", "4i", 0.3389, 0, 0.6748], ["Cu", "2c", 0, 0, 0.5], ["Ni", "4i", 0.3359, 0, 0.1643], ["O", "4i", 0.1606, 0, 0.6081], ["O", "4i", 0.1687, 0, 0.0612], ["O", "4i", 0.5013, 0, 0.2625]], "relaxed_in": "r²SCAN+U (U = 2.4 eV on Ni)", "starting_structure": "a calculated one from the Materials Project"}, "values": {"electron_mass_mₑ": 2.7, "electron_masses_by_direction_mₑ": {"along b": 1.8, "at 5° from c": 2.1, "at 5° from the normal to the bc plane": 11}, "electron_density_of_states_mass_mₑ": 5.7, "effective_density_of_conduction_states_at_300_K_per_cm3": 3.5e+20, "distance_to_the_next_conduction_band_of_its_spin_eV": 0.01, "hole_mass_mₑ": 1.8, "hole_masses_by_direction_mₑ": {"along b": 0.67, "along c": 5.0, "normal to the bc plane": "over 50"}, "hole_density_of_states_mass_mₑ": 3.2, "effective_density_of_valence_states_at_300_K_per_cm3": 1.4e+20, "distance_to_the_next_valence_band_of_its_spin_eV": 0.32}, "ground_state": {"method": "r²SCAN+U", "program": "dft", "energy_above_hull_meV_per_atom": 25, "magnetic_order": "antiferromagnetic"}, "notes_on_the_results": {"notes": ["Holes: 0.67 mₑ along b, 5.05 along c and 40000 normal to the bc plane, with a harmonic mean of 1.78. Their density-of-states mass, with all bands and valleys, is 3.21 mₑ. At the edge's own wavevector, the next band of its spin lies 0.42 eV lower. Among the states within 0.1 eV of the edge, that vertical distance falls to about 0.32 eV.", "The gap of these bands, 0.23 eV, is well under HSE06's, 2.08, but HSE06 can overstate the gaps of such compounds, so either may be the nearer.", "The real crystal may be a metal, without these band edges.", "The magnetic cell is twice as large as the crystal's primitive cell. That folds the bands, so the next band can be the same one, brought from another wavevector.", "The remaining notes are on the crystal's structure and ground state.", "The crystal has moments on Cu, which has no U, and in our tests on such compounds so narrow a gap in r²SCAN+U was typically a seventh of HSE06's."]}, "run_times": {"this_property": ["r²SCAN+U single point with band energies, 6 runs (24 atoms, 196 k-points, spin-polarised): from 18 s (bands at 2 k-points) to 74 s (bands at 320 k-points) on 16 vCPUs (Intel Xeon), summing to 4.9 min.", "BoltzTraP2, band interpolation and Boltzmann transport (24 atoms, 8 bands, 603 irreducible k-points): 7 s on 4 vCPUs (AMD EPYC).", "Together these used 79 vCPU-minutes."]}}